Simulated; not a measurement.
{"formula": "DyCrO3", "space_group": "Pnma", "property": "band gap and magnetic moments under pressure", "method": {"name": "r²SCAN+U (U = 1 eV on Cr), from cells of slightly less and more volume with the shape and atoms relaxed, at 0 K", "program": "our DFT code", "known_error": "In our tests of r²SCAN on nine mostly stiff crystals without moments, the gap's dE/d ln V was on average 1.0 eV from the measured one and its dE/dP 7 meV per GPa, though a soft crystal's error per GPa can be many times that, and those tests say nothing of a magnet's slopes; none of those tests used our PAW files with 4f in the core."}, "notes": ["With 4f held in the core, the band edges are those of the other electrons, and the real crystal may have a 4f level between them.", "The remaining notes are on the crystal's structure and ground state.", "Dy is calculated as trivalent, with its 4f electrons held in the core, so their moment and levels are left out. Its PAW file is pslibrary's, regenerated with an added f projector that was set by agreement with VASP.", "In our tests on oxides, the gap in r²SCAN with a U missed measured ones by 0.5 eV on average, and was about as often too wide as too narrow.", "r²SCAN+U can choose the wrong magnetic order, or give one to a crystal that really has none."], "caution": "Some of these results are doubtful; see the notes after them.", "structure": {"cell": {"a": 5.53, "b": 7.538, "c": 5.234}, "sites": [["Dy", "4c", 0.068, 0.25, 0.4815], ["Cr", "4a", 0, 0, 0], ["O", "4c", 0.4645, 0.25, 0.6069], ["O", "8d", 0.1983, 0.5546, 0.6935]], "relaxed_in": "r²SCAN+U (U = 1 eV on Cr)", "starting_structure": "a measured one from the Crystallography Open Database"}, "values": {"gap_slope_with_pressure_meV_per_GPa": 3.3, "gap_slope_with_log_volume_eV": -0.69, "least_direct_gap_slope_with_log_volume_eV": null, "log_moment_slope_with_log_volume": 0.26, "hydrostatic_bulk_modulus_GPa": 211}, "ground_state": {"method": "r²SCAN+U", "program": "our DFT code", "energy_above_hull_meV_per_atom": 0, "band_gap_eV": 2.99, "magnetic_order_without_4f_moments": "antiferromagnetic"}, "notes_on_the_results": {"notes": ["With 2% less and more volume (steps of 0.02 in ln V), and the shape and atoms relaxed, in the same magnetic order, the pressure changes by +4.40 and −4.03 GPa, which is a bulk modulus of 211 GPa. Each 1% of volume changes a by 0.29%, b by 0.35% and c by 0.36%.", "The r²SCAN+U gap changes by +11 meV when squeezed and by −16 meV when stretched, so dE/d ln V is −0.69 eV and dE/dP is 3.3 meV per GPa.", "The least direct gap changes by +10 meV when squeezed and by −26 meV when stretched. Those make no single slope. The squeezed side alone gives a dE/d ln V of −0.49 eV and the stretched side −1.31, and neither counts as a result.", "The integral of the spin density's size, which is 0.60 μB per atom, changes by −0.51% when squeezed and by +0.51% when stretched, so d ln m/d ln V is 0.26.", "A slope of under 1 eV in the volume is within the method's error, so even its sign is unsure.", "The remaining notes are on the crystal's structure and ground state.", "Learned potentials relaxed some other structures of this formula and put them higher, and DFT didn't calculate them, so one may still be lower."]}, "run_times": {"this_property": ["Our DFT code, r²SCAN+U relaxation in a fixed cell, 8 runs (20 atoms, 200 k-points, spin-polarised): from 31 s (2 steps) to 68 s (4 steps) on 16 vCPUs (AMD EPYC), summing to 5.5 min.", "Our DFT code, r²SCAN+U single point with band energies, 3 runs (20 atoms, 200 k-points, spin-polarised): from 24 s (bands at 54 k-points) to 26 s (bands at 75 k-points) on 16 vCPUs (AMD EPYC), summing to 76 s.", "Together these used 1.8 vCPU-hours."]}}